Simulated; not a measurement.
{"formula": "Fe1.5Cr0.5O3", "space_group": "R-3c", "property": "random alloy", "of": {"alloy": "(Fe1-xCrx)2O3", "x": 0.25}, "method": {"name": "r²SCAN+U (U = 1 eV on Cr and 2.5 eV on Fe) on a special quasirandom cell of 60 atoms, at 0 K and without the entropy of mixing; the gap is HSE06's without spin–orbit coupling, from that cell's highest filled level to its lowest empty one", "program": "The DFT code, and icet 4.0 for the arrangement", "known_error": "In our tests on 44 magnetic insulators of 3d metals, HSE06 missed the measured gap, mostly an edge of absorption, by 0.7 eV on average, and was usually too wide."}, "notes": ["The gap is that of one small arrangement, whose outermost levels may lie on a few atoms, so it can differ in a larger cell.", "r²SCAN+U can choose the wrong magnetic order for an end member, or give one to a crystal that really has none.", "The distances are means over each shared site's 6 nearest atoms.", "The formation energy is relative to Cr's fitted energy, Fe's fitted energy and O₂'s fitted energy."], "values": {"band_gap_eV": 3.12, "mixing_energy_meV_per_atom": 7.4, "interaction_parameter_eV_per_shared_site": 0.099, "formation_energy_eV_per_atom": -1.863, "net_spin_moment_μB_per_atom": 0.0, "mean_sizes_of_spin_moments_in_atomic_spheres_μB": {"Cr": 2.34, "Fe": 3.89, "O": 0.06}, "density_g_per_cm3": 5.22, "volume_Å3_per_atom": 10.04, "volume_above_vegards_law_percent": 0.0, "mean_nearest_neighbour_distances_Å": {"Fe–O": 2.03, "Cr–O": 2.0}}, "structure": {"cell": {"a": 5.038, "c": 13.695}, "sites": [[{"Fe": 0.75, "Cr": 0.25}, "12c", 0, 0, 0.1465], ["O", "18e", 0.3048, 0, 0.25]], "relaxed_in": "r²SCAN+U", "starting_structure": "one between the relaxed Fe2O3 and Cr2O3, both begun in the structure of Fe2O3, which is a measured one from the Crystallography Open Database"}, "ground_state": {"method": "r²SCAN+U", "program": "dft", "energy_above_hull_meV_per_atom": 7}, "notes_on_the_results": {"notes": ["The cell's spins were started in the antiferromagnetic order that was found for Fe2O3. No other start was tried, so a lower state may exist, and a real alloy's spins may be disordered. The mixing energy is taken from each end member's own lowest state, which for Cr2O3 is antiferromagnetic.", "The search for the arrangement kept half of the Cr atoms on the sites of each direction of spin, as a random alloy has them on average.", "The structure is the supercell's average, in Fe2O3's symmetry, and the atoms lie up to 0.09 Å from its sites. A learned potential took the relaxation's first steps, and DFT finished it."]}, "run_times": {"this_property": ["r²SCAN+U single point, 18 runs: from 4 s (10 atoms, 108 k-points, spin-polarised, light settings) to 15 s (10 atoms, 432 k-points, spin-polarised) on 4 vCPUs, summing to 2.4 min.", "r²SCAN+U single point (60 atoms, 80 k-points, spin-polarised): 9.6 min on 16 vCPUs (Intel Xeon).", "r²SCAN+U relaxation (10 atoms, 108 k-points, spin-polarised, 5 steps): 8 s on 4 vCPUs (Intel Xeon 6975P-C).", "r²SCAN+U relaxation, 2 runs (spin-polarised): 4 s (10 atoms, 108 k-points, 6 steps) and 1.8 min (60 atoms, 3×3×3 k-mesh, 4 steps) on 16 vCPUs.", "r²SCAN+U single point with band energies, 3 runs (10 atoms, 432 k-points, spin-polarised): from 12 s (bands at 61 k-points) to 25 s (bands at 94 k-points) on 4 vCPUs, summing to 59 s.", "r²SCAN+U single point with band energies, 2 runs (60 atoms, 80 k-points, spin-polarised): 11 min (bands at 75 k-points) and 15 min (bands at 108 k-points) on 16 vCPUs (Intel Xeon).", "The learned potential PET-OMat, first guess at the structure, which DFT may not use (10 atoms): 9 s on 4 vCPUs (AMD EPYC).", "r²SCAN+U single point, 16 runs: from 5 s (10 atoms, 98 k-points, light settings) to 17 s (20 atoms, 64 k-points, spin-polarised, light settings) on 4 vCPUs (AMD EPYC), summing to 2.8 min.", "r²SCAN+U relaxation, 2 runs (10 atoms, spin-polarised, 6 steps): 13 s (108 k-points) and 16 s (98 k-points) on 4 vCPUs (AMD EPYC).", "r²SCAN+U relaxation (20 atoms, 60 k-points, spin-polarised, 6 steps): 14 s on 16 vCPUs (AMD EPYC).", "r²SCAN+U single point with band energies (10 atoms, 432 k-points, bands at 92 k-points, spin-polarised): 12 s on 16 vCPUs (AMD EPYC).", "r²SCAN+U single point with band energies (10 atoms, 432 k-points, bands at 40 k-points, spin-polarised): 23 s on 4 vCPUs (AMD EPYC).", "The learned potential PET-OMat, relaxations of the shaken end members, with the choice of their supercell (60 atoms): 30 s on 4 vCPUs (AMD EPYC).", "icet and the learned potential PET-OMat, search for a special quasirandom structure, and its relaxation to start DFT from, 2 runs (60 atoms): 27 to 30 s each on 4 vCPUs (AMD EPYC).", "HSE06 single point with band energies (60 atoms, 12 k-points, bands at 5 k-points, spin-polarised): 4.9 min on 32 vCPUs (Intel Xeon).", "Together these used 13 vCPU-hours.", "Its runs, timed or not, include those on its pure end members."]}}